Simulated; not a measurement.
{"formula": "LaErS3", "space_group": "Pnma", "property": "effective masses", "method": {"name": "r²SCAN without spin–orbit coupling or phonons, as the bare bands' conductivity masses, averaged over each edge's carriers at 300 K", "program": "Our DFT code and BoltzTraP2 26.3.1", "known_error": "We have no test with 4f electrons in the core, and in our tests against HSE06 with spin–orbit coupling, r²SCAN's mean masses were 8% off for the electrons of 12 semiconductors and 13% off for the holes of nine, which were mostly too light."}, "notes": ["A carrier's mass is the harmonic mean over directions.", "The distance to the next band is the least at one k-point, among the states within 0.1 eV of the edge.", "Real 4f levels, which are left out, can lie within the gap, and then take the place of a band edge.", "The remaining notes are on the crystal's structure and ground state.", "Er is calculated as trivalent, with its 4f electrons held in the core, so their moment and levels are left out. Its PAW file is pslibrary's, regenerated with an added f projector that was set by agreement with VASP.", "The gap in r²SCAN is typically 20 to 30% too narrow, by our tests."], "values": {"electron_mass_mₑ": 0.48, "electron_masses_by_direction_mₑ": {"along b": 0.39, "along a": 0.54, "along c": 0.54}, "electron_density_of_states_mass_mₑ": 0.47, "effective_density_of_conduction_states_at_300_K_per_cm3": 8.2e+18, "conduction_bottom_at": "Γ", "distance_to_the_next_conduction_band_eV": 0.14, "hole_mass_mₑ": 1.6, "hole_masses_by_direction_mₑ": {"along a": 1.1, "along b": 1.5, "along c": 2.7}, "hole_density_of_states_mass_mₑ": 1.4, "effective_density_of_valence_states_at_300_K_per_cm3": 4.3e+19, "valence_top_at": "Γ", "distance_to_the_next_valence_band_eV": 0.0}, "structure": {"cell": {"a": 16.49, "b": 4.003, "c": 21.485}, "sites": [["La", "4c", 0.158, 0.25, 0.2461], ["La", "4c", 0.1937, 0.25, 0.9205], ["La", "4c", 0.3292, 0.25, 0.087], ["Er", "4c", 0.0654, 0.25, 0.4207], ["Er", "4c", 0.0953, 0.25, 0.7495], ["Er", "4c", 0.4431, 0.25, 0.569], ["S", "4c", 0.0428, 0.25, 0.5523], ["S", "4c", 0.1585, 0.25, 0.0622], ["S", "4c", 0.2086, 0.25, 0.4821], ["S", "4c", 0.2308, 0.25, 0.6785], ["S", "4c", 0.3237, 0.25, 0.315], ["S", "4c", 0.3546, 0.25, 0.8516], ["S", "4c", 0.4411, 0.25, 0.4422], ["S", "4c", 0.4494, 0.25, 0.6928], ["S", "4c", 0.4635, 0.25, 0.1822]], "relaxed_in": "r²SCAN", "starting_structure": "a measured one from the Crystallography Open Database"}, "ground_state": {"method": "r²SCAN", "program": "our DFT code", "energy_above_hull_meV_per_atom": 0, "magnetic_order_without_4f_moments": "none"}, "run_times": {"this_property": ["Our DFT code, r²SCAN single point with band energies, 6 runs (60 atoms, 8 k-points): from 41 s (bands at 18 k-points) to 9.2 min (bands at 320 k-points) on 16 vCPUs (Intel Xeon), summing to 30 min.", "BoltzTraP2, band interpolation and Boltzmann transport (60 atoms, 14 bands, 270 irreducible k-points): 4 s on 4 vCPUs (AMD EPYC).", "Together these used 8.0 vCPU-hours."]}}